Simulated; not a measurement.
{"formula": "Y2Rh3Ge", "space_group": "R-3m", "property": "surface energy and work function", "of": {"face": "(0 1 -1 2)", "termination": "half a plane of RhGe, with Y at 0.97 Å beneath it as cut"}, "method": {"name": "r²SCAN on a slab", "program": "dft", "known_error": "In our r²SCAN tests, work functions were 0.2 eV too low on average and up to 0.7 (37 faces of 16 crystals), and five elements' mean surface energies within 21% of measurement; compounds' are untested."}, "notes": ["The surface stress is rough: in our test on one face of a metal, it went from 0.8 to 1.9 N/m with the mesh and the thickness.", "The cut leaves half of one plane on each side, and a face that ends in a whole plane can have very different values.", "The slab is bare and stoichiometric. A learned potential (PET-OMat) chose its cut and starting positions, from which r²SCAN relaxed it. A reconstruction may have been missed, and no other thickness was tried."], "structure": {"cell": {"a": 5.571, "c": 11.824}, "sites": [["Y", "6c", 0, 0, 0.3705], ["Rh", "9d", 0.5, 0, 0.5], ["Ge", "3a", 0, 0, 0]], "relaxed_in": "r²SCAN", "starting_structure": "a calculated one from the Materials Project", "slab": {"atoms": 48, "thickness_A": 15.0, "surface_cell": {"a": 5.09, "b": 11.14, "gamma": 90.0}}}, "values": {"surface_energy_J_per_m2": 1.56, "work_function_eV": 3.66, "tensile_surface_stress_averaged_over_directions_N_per_m": 2.5, "outer_atoms_move_out_from_slab_middle_A": {"Ge": -0.15, "Rh": -0.2}}, "ground_state": {"method": "r²SCAN", "program": "dft", "energy_above_hull_meV_per_atom": 0, "magnetic_order": "none"}, "notes_on_the_results": {"notes": ["The cut breaks 24.7 Y–Rh (2.90 to 3.18 Å), 10.6 Y–Ge (3.25 Å), 7.1 Rh–Ge (2.54 Å), 7.1 Rh–Rh (2.79 Å) and 7.1 Y–Y (3.06 to 3.33 Å) bonds per nm², for the two new faces together.", "Another cut of this face gives 1.56 J/m², as the mean of its two sides."]}, "run_times": {"this_property": ["The learned potential PET-OMat, first guess at the structure, which DFT may not use (6 atoms): 12 s on 4 vCPUs (AMD EPYC).", "The learned potential PET-OMat, screening and relaxations of candidate slabs, 3 runs (at most 112 atoms): from 31 s (1 face) to 2.5 min (12 faces) on 16 vCPUs (Intel Xeon), summing to 3.7 min.", "r²SCAN relaxation in a fixed cell, 7 runs (cell with vacuum): from 28 s (24 atoms, 49 k-points, 5 steps) to 4.2 min (48 atoms, 32 k-points, 7 steps) on 16 vCPUs (AMD EPYC), summing to 12 min.", "r²SCAN single point, 10 runs: from 25 s (24 atoms, 100 k-points, cell with vacuum) to 3.1 min (48 atoms, 66 k-points, cell with vacuum) on 16 vCPUs (AMD EPYC), summing to 13 min.", "r²SCAN single point, 3 runs (6 atoms): from 54 s (1,700 k-points) to 1.9 min (1,980 k-points) on 4 vCPUs (AMD EPYC), summing to 3.7 min.", "Together these used 7.9 vCPU-hours.", "These runs were for 7 cuts of its faces together."]}}